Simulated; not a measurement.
{"formula": "C12H8Ag2N4", "space_group": "C2/c", "property": "relaxed structure and formation energy", "method": {"name": "r²SCAN+rVV10", "program": "dft", "known_error": "On molecular and organic crystals with hydrogen in our tests, none with a Hubbard U, it put 14 formation energies 0.1 eV per atom below their measured enthalpies, and made volumes 5% too small, on average. Its competing phases and elements may have used one too. Put on one zero, their energies agreed within 0.13 meV per atom in nine of ten, but about one magnetic run in fifty ended in another state."}, "notes": ["The hull is built from a list of measured and predicted phases of these elements, in the same method. Most of those were relaxed by a learned potential and then loosely by DFT, which in a few left the potential's cell as it was.", "In our tests the cohesive energies of 22 transition metals missed by 0.4 eV per atom on average, and a compound carries its elements' errors in proportion.", "The formation energy leaves out zero-point energy, which matters with so much hydrogen.", "An organic compound can lie far above the hull and still keep, since its bonds change only over high barriers.", "The groups are judged by their atoms' distances, and leave out bonds to metals.", "A label such as Ag1 counts that element's sites, in the structure's order.", "The formation energy is relative to fcc Ag, graphite, N₂ molecules and H₂ molecules.", "Our list of phases has no other structure of this formula, so none was compared.", "The gap in r²SCAN+rVV10 is typically 20 to 30% too narrow, by our tests."], "values": {"formation_energy_eV_per_atom": 0.065, "energy_above_hull_meV_per_atom": 222, "cohesive_energy_eV_per_atom": 5.19, "band_gap_eV": 2.66, "gap_is_direct": false, "least_direct_gap_eV": 2.8, "density_g_per_cm3": 2.7, "volume_Å3_per_atom": 10.03, "magnetic_order": "none", "covalent_groups_of_non_metals_per_formula_unit": {"C12H8N4": 1}, "dimensions_of_bonding": 3, "is_polar": false, "nearest_neighbours_Å": {"C–H": 1.08, "C–N": 1.34, "C–C": 1.38, "Ag–N": 2.08}, "neighbours": {"Ag1 and Ag2": "2 N at 2.08 to 2.10 Å (171 to 180° apart)", "C1 and C2": "1 H at 1.08 Å and 2 C at 1.38 to 1.40 Å (C–C–C 121°)", "C3": "3 C (2 at 1.40 and 1 at 1.45 Å)", "C4": "2 C at 1.38 and 1.45 Å and 1 N at 1.38 Å", "C5": "1 H at 1.08 Å and 2 N at 1.34 Å (N–C–N 113°)", "C6": "1 H at 1.08 Å, 1 N at 1.37 Å and 1 C at 1.38 Å (N–C–C 109°)", "N1 and N2": "2 C at 1.34 to 1.38 Å (105 to 106° apart) and 1 Ag at 2.08 to 2.10 Å", "H1, H2, H3 and H4": "1 C at 1.08 Å"}, "shortest_distances_of_other_pairs_Å": {"Ag–Ag": 3.22}, "lowest_mixture_of_other_formulas": [{"formula": "C", "share_of_atoms": 0.423}, {"formula": "NH3", "space_group": "P2_13", "share_of_atoms": 0.308, "formation_energy_eV_per_atom": -0.365, "structure_is_from": "the Materials Project"}, {"formula": "C3H6N6", "space_group": "P2_1/c", "share_of_atoms": 0.192, "formation_energy_eV_per_atom": -0.23}, {"formula": "Ag", "share_of_atoms": 0.077}], "energy_above_that_mixture_meV_per_atom": 222}, "structure": {"cell": {"a": 12.38, "b": 8.219, "c": 11.965, "beta": 121.07}, "sites": [["Ag", "4c", 0.25, 0.25, 0], ["Ag", "4e", 0, 0.6059, 0.25], ["C", "8f", 0.0208, 0.09, 0.4154], ["C", "8f", 0.036, 0.0613, 0.6222], ["C", "8f", 0.0579, 0.1553, 0.5382], ["C", "8f", 0.1142, 0.3162, 0.5733], ["C", "8f", 0.1642, 0.4446, 0.1625], ["C", "8f", 0.1715, 0.4042, 0.5197], ["N", "8f", 0.1114, 0.4146, 0.6655], ["N", "8f", 0.2022, 0.445, 0.0762], ["H", "8f", 0.0354, 0.1613, 0.3481], ["H", "8f", 0.0688, 0.1045, 0.7202], ["H", "8f", 0.1746, 0.3406, 0.2225], ["H", "8f", 0.1938, 0.3688, 0.4471]], "relaxed_in": "r²SCAN+rVV10", "before_relaxation": {"source": "a measured one from the Crystallography Open Database", "space_group": "C2/c", "cell": {"a": 12.692, "b": 8.213, "c": 11.99, "beta": 118.75}, "sites": [["Ag", "4c", 0.25, 0.25, 0], ["Ag", "4e", 0, 0.6037, 0.25], ["C", "8f", 0.0154, 0.094, 0.4136], ["C", "8f", 0.0393, 0.0565, 0.6225], ["C", "8f", 0.0559, 0.1547, 0.537], ["C", "8f", 0.1115, 0.3165, 0.5711], ["C", "8f", 0.1638, 0.4468, 0.1613], ["C", "8f", 0.168, 0.403, 0.5168], ["N", "8f", 0.1107, 0.4137, 0.6653], ["N", "8f", 0.2003, 0.4463, 0.0738], ["H", "8f", 0.0259, 0.1579, 0.3536], ["H", "8f", 0.0661, 0.0939, 0.7069], ["H", "8f", 0.1743, 0.3569, 0.2155], ["H", "8f", 0.1824, 0.365, 0.4505]]}}, "measured": ["Measured at 200 K: a = 12.692 Å, b = 8.213 Å, c = 11.990 Å and β = 118.75° (Chen et al., Crystal Growth & Design, 2011; COD 4500194). The relaxed volume is 4.8% smaller. In the measured cell, the relaxed fractional coordinates put every atom but H within 0.07 Å of its measured place, and every H within 0.18 Å. A measured place of H is often rough, above all where it was found with X-rays, which hardly see H and put it too near the atom that it is bonded to."], "notes_on_the_results": {"notes": ["DFT reaches this structure both by itself and after a learned potential has taken the relaxation's first steps. No distortion of lower symmetry was looked for, except any that an order of spins or orbitals brings, so the crystal may be unstable against one.", "No moments survive from a start with parallel spins.", "The band gap is indirect, from Γ to the zone-boundary point k = (0.5, 0.5, 0). The least direct gap lies at a point near k = (0.56, 0.41, −0.58). Here k is in the reciprocal axes of the conventional cell."]}, "run_times": {"relaxation_and_ground_state": ["The learned potential PET-MAD, first guess at the structure, which DFT may not use (52 atoms): 19 s on 4 vCPUs (Intel Xeon).", "r²SCAN+rVV10 single point, 3 runs (52 atoms): from 15 s (18 k-points, spin-polarised) to 18 s (75 k-points) on 16 vCPUs (AMD EPYC), summing to 49 s.", "r²SCAN+rVV10 relaxation, 2 runs (52 atoms): 15 s (15 k-points, 9 steps) and 24 s (18 k-points, 12 steps) on 16 vCPUs (AMD EPYC).", "r²SCAN+rVV10 single point with band energies, 3 runs (52 atoms, 18 k-points): from 13 s (bands at 30 k-points) to 16 s (bands at 49 k-points) on 16 vCPUs (AMD EPYC), summing to 44 s.", "Together these used 36 vCPU-minutes."]}}